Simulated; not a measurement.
{"formula": "KGd(SeO4)2", "space_group": "P-3m1", "property": "relaxed structure and formation energy", "method": {"name": "r²SCAN", "program": "dft", "known_error": "On oxides and halides in our tests, it missed measured formation enthalpies by 0.07 eV per atom and volumes by 1% on average. Its competing phases and elements may have used any of our builds. Put on one zero, their energies agreed within 0.13 meV per atom in nine of ten, but about one magnetic run in fifty ended in another state."}, "notes": ["The hull is built from a list of measured and predicted phases of these elements, in the same method. Most of those were relaxed by a learned potential and then loosely by DFT, which in a few left the potential's cell as it was.", "A label such as O1 counts that element's sites, in the structure's order.", "Our list of phases has no other structure of this formula, so none was compared.", "The gap in r²SCAN is typically 20 to 30% too narrow, by our tests.", "r²SCAN can choose the wrong magnetic order, or give one to a crystal that really has none."], "caution": "Some of these results are doubtful; see the notes after them.", "structure": {"cell": {"a": 5.682, "c": 7.596}, "sites": [["K", "1a", 0, 0, 0], ["Gd", "1b", 0, 0, 0.5], ["Se", "2d", "1/3", "2/3", 0.2304], ["O", "2d", "1/3", "2/3", 0.0185], ["O", "6i", 0.1771, 0.8229, 0.3093]], "relaxed_in": "r²SCAN", "before_relaxation": {"source": "a calculated one, made by putting other elements into a structure from the Materials Project or the Crystallography Open Database and relaxing it with the learned potential PET-OMat", "space_group": "P321", "cell": {"a": 5.537, "c": 8.573}, "sites": [["K", "1a", 0, 0, 0], ["Gd", "1b", 0, 0, 0.5], ["Se", "2d", "1/3", "2/3", 0.2567], ["O", "2d", "1/3", "2/3", 0.0654], ["O", "6g", 0.0982, 0.7466, 0.326]]}}, "values": {"formation_energy_eV_per_atom": -1.646, "energy_above_hull_meV_per_atom": 0, "cohesive_energy_eV_per_atom": 4.37, "band_gap_eV": 4.59, "gap_is_direct": false, "least_direct_gap_eV": 4.67, "density_g_per_cm3": 3.77, "volume_Å3_per_atom": 17.7, "magnetic_order": "ferromagnetic", "kind_of_order_is_decided_in_this_method": false, "net_moment_μB_per_formula_unit": 7.0, "dimensions_of_bonding": 3, "is_polar": false, "nearest_neighbours_Å": {"Se–O": 1.61, "Gd–O": 2.27, "K–O": 2.93}, "neighbours": {"K": "12 O (6 at 2.93 and 6 at 3.28 Å)", "Gd": "6 O at 2.27 Å [GdO₆ octahedron, angles 84 to 96°]", "Se": "4 O (1 at 1.61 and 3 at 1.65 Å) [SeO₄ tetrahedron]", "O1": "1 Se at 1.61 Å and 3 K at 3.28 Å", "O2": "1 Se at 1.65 Å, 1 Gd at 2.27 Å and 1 K at 2.93 Å"}, "shortest_distances_of_other_pairs_Å": {"K–Gd": 3.8}, "lowest_mixture_of_other_formulas": [{"formula": "Gd2(SeO4)3", "space_group": "R-3c", "share_of_atoms": 0.708, "formation_energy_eV_per_atom": -1.682, "structure_is_by_analogy": true}, {"formula": "K2SeO4", "space_group": "Pnma", "share_of_atoms": 0.292, "formation_energy_eV_per_atom": -1.55, "structure_is_from": "the Materials Project"}], "energy_above_that_mixture_meV_per_atom": -2}, "notes_on_the_results": {"notes": ["DFT reaches this structure both by itself and after a learned potential has taken the relaxation's first steps. No distortion of lower symmetry was looked for, except any that an order of spins or orbitals brings, so the crystal may be unstable against one.", "Another state ties with parallel spins, which are shown by convention.", "The lowest orders that were compared lie within 1 meV per magnetic atom of each other, so in this method the crystal would order only below about 10 K, if at all, unless other pairs of spins couple more strongly.", "The crystal's relaxation began in space group P321 with 12 atoms in the primitive cell, and ended within 0.03 Å of the higher symmetry of space group P-3m1.", "Through its 6 O, Gd shares corners with 6 Se. Through its 4 O, Se shares corners with 3 Gd. That count leaves out K.", "The formation energy is relative to bcc K, ferromagnetic hcp Gd, trigonal Se and O₂ molecules.", "The relaxed crystal is itself among the listed phases, one from OQMD.", "The magnetic order is undecided, since the lowest states are too close to rank with confidence.", "The gap depends on the order: in r²SCAN and on the same k-points, another state, with opposed spins and no net moment, has a gap that is 0.11 eV wider.", "The band gap is indirect, from K to Γ. Both edges of the gap belong to the majority spin. The least direct gap within one spin lies at Γ."]}, "run_times": {"relaxation_and_ground_state": ["r²SCAN single point, 8 runs (spin-polarised): from 14 s (12 atoms, 48 k-points, light settings) to 34 s (12 atoms, 240 k-points) on 4 vCPUs (Intel Xeon), summing to 3.2 min.", "r²SCAN single point, 5 runs (spin-polarised): from 7 s (12 atoms, 288 k-points) to 24 s (24 atoms, 72 k-points, light settings) on 16 vCPUs, summing to 74 s.", "r²SCAN relaxation, 3 runs (12 atoms, spin-polarised): from 28 s (36 k-points, 2 steps) to 54 s (48 k-points, 8 steps) on 4 vCPUs (Intel Xeon), summing to 2.2 min.", "r²SCAN relaxation, 4 runs (24 atoms, spin-polarised): from 33 s (36 k-points, 6 steps) to 76 s (144 k-points, 2 steps) on 16 vCPUs (Intel Xeon), summing to 3.1 min.", "r²SCAN single point with band energies, 2 runs (12 atoms, 288 k-points, spin-polarised): 7 s (bands at 39 k-points) and 18 s (bands at 14 k-points) on 16 vCPUs.", "Together these used 97 vCPU-minutes."]}}